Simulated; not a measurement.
{"formula": "VNiAs", "space_group": "Pnma", "property": "electric field gradients and quadrupole couplings", "method": {"name": "r²SCAN", "program": "our DFT code", "known_error": "In our tests on 74 crystals, none a known magnet or with a U, 83 quadrupole couplings lay typically 10% from the measured ones, but small ones can be far off, and in four salts with nearly degenerate d orbitals Fe's Mössbauer splittings were mostly 1.6 to 3 times too large."}, "notes": ["The gradients are for atoms at rest. Vzz is the tensor's principal value of largest size. A coupling is the size of eQVzz/h, for the isotope's tabulated quadrupole moment Q (Stone, IAEA, INDC(NDS)-0833, 2021).", "The gradient at Ni is less sure than the known error says. In our repeats of gradients over 0.3 × 10²¹ V/m² that passed our other checks, our DFT code's and VASP's sizes differed by over a quarter at 17 of 48 sites of Ni and 12 of 44 of Ir, against 4% of all others.", "The gradients are those of the magnetic state, whose order, uneven filling of the orbitals or slight distortion can give a site a gradient or an asymmetry that the structure's symmetry forbids. Where it makes a site's atoms differ, the largest is given. An NQR line leaves out the hyperfine field of that order, which would split it.", "The remaining notes are on the crystal's structure and ground state.", "r²SCAN can give a metal moments that are too large, or that the real one lacks, and can choose the wrong order.", "r²SCAN's large moments on V made several metals' volumes over 5% too large in our tests."], "caution": "Some of these results are doubtful; see the notes after them.", "structure": {"cell": {"a": 6.081, "b": 3.7, "c": 7.058}, "sites": [["V", "4c", 0.0273, 0.25, 0.1722], ["Ni", "4c", 0.1442, 0.25, 0.5642], ["As", "4c", 0.2638, 0.25, 0.8758]], "relaxed_in": "r²SCAN", "starting_structure": "a calculated one from the Materials Project"}, "values": {"sites": {"V": {"Vzz_1e21_V_per_m2": -1.5, "asymmetry": 0.49, "isotope": "51V", "quadrupole_coupling_size_MHz": 1.88, "highest_NQR_line_MHz": 0.394}, "Ni": {"Vzz_1e21_V_per_m2": 1.41, "asymmetry": 0.55, "isotope": "61Ni", "quadrupole_coupling_size_MHz": 5.52, "highest_NQR_line_MHz": 2.9}, "As": {"Vzz_1e21_V_per_m2": 3.9, "asymmetry": 0.82, "Vzz_axis": "at 17° to its shortest bond (to Ni)", "isotope": "75As", "quadrupole_coupling_size_MHz": 29.4, "highest_NQR_line_MHz": 16.2}}}, "ground_state": {"method": "r²SCAN", "program": "our DFT code", "energy_above_hull_meV_per_atom": 0, "magnetic_order": "antiferromagnetic"}, "notes_on_the_results": {"notes": ["By Löwdin's projections, As's p orbital along the axis of Vzz holds 1.31 electrons, and the two across it 1.35 each on average. These counts move charge from anions to cations, so they compare only between sites with like neighbours, and to about 0.03 electron. In our tests an imbalance of under 0.2 electron followed the gradient poorly.", "At V and Ni, a coarser mesh of k-points may change the gradient by up to a quarter, or by 0.04 × 10²¹ V/m² where it is small.", "Where the asymmetry is near 1, Vzz's sign and axis say little.", "The remaining notes are on the crystal's structure and ground state.", "Learned potentials relaxed some other structures of this formula and put them higher, and DFT didn't calculate them, so one may still be lower.", "In its magnetic order, a distortion shifts atoms by up to 0.01 Å, which is averaged out in the structure that is given."]}, "run_times": {"this_property": ["Our DFT code, r²SCAN single point with electric field gradients, 2 runs (24 atoms, spin-polarised): 79 s (288 k-points) and 2.1 min (630 k-points) on 16 vCPUs (AMD EPYC).", "Our DFT code, r²SCAN single point (24 atoms, 300 k-points, spin-polarised): 1.9 min on 16 vCPUs (Intel Xeon).", "Together these used 85 vCPU-minutes."]}}